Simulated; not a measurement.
{"material": "AlN with La on 16.7% of the cation sites, as a (0001) film at +3% biaxial strain", "series": ["AlN with 8 X on cation sites, in a cell of 48 formula units, as a film at +3% strain: the element X changes", "AlN with n La on cation sites, in a cell of 48 formula units, as a film at +3% strain: the number n changes", "AlN with 8 La on cation sites, in a cell of 48 formula units, as a film: the strain changes", "Wurtzites with 8 La on cation sites, in a cell of 48 formula units, as a film at +3% strain: the host changes"], "method": "Plane-wave PAW DFT in our DFT code, with static nuclei, in a neutral periodic cell of 48 formula units, Al40La8N48. Structures were searched with the learned potential PET-MAD, which also proposed the steps, and relaxed on r²SCAN+rVV10's forces at the k-point (¼, ¼, ¼). Values in r²SCAN, PBEsol and LDA are each relaxed again in that functional, on its own lattice, and HSE06's are single points on the r²SCAN+rVV10 structures. Energies, gaps and charges are taken on four k-points that include Γ, after a search for lower electronic states, which also tries spin in the main method, and in the others if the gap is narrow. A gap is between the last filled and the first empty level there, a defect's included. The smooth cutoff is centred at 570 eV, or 510 eV in HSE06. The film is a bulk cell with no surfaces, whose plane is held at this strain from the same composition's stress-free wurtzite phase (positive is tensile). Its height is free. The cations are in one fixed quasi-random arrangement. Coordinations are Hoppe's effective ones, with their weighted bond lengths. The dopants' and vacancies' sites aren't searched again in the reversed state, so it can differ in energy. Uniform reversal is a climbing elastic band on which the columns of atoms along c are held in step. The atoms are otherwise free. A barrier is its top over the starting state. That top wasn't tested for a second unstable direction, so a lower way may lie beside it. The polarisation is half the charge that a reversal moves along c, by Berry phases. Those phases, and the images' and the reversed state's energies, are at (¼, ¼, ¼). The steepest slope is the field along c at which the band's own path would run downhill throughout. Nothing is relaxed in a field, so it only estimates the intrinsic coercive field. Real films switch by nuclei and moving walls, at lower fields. The free path holds no atoms, and its barrier depends on the cell's size. It was searched with PET-MAD, on which its way between the saddles rests. The other methods have only the saddle that is highest in the main one.", "known_errors": ["The checks against measurements give mean differences, for r²SCAN+rVV10 unless another method is named. Our marks were set beforehand. A value's is in brackets, and changes between compositions or stresses have to be within 50% of their size, with 80% going the right way.", "The polarisation, against the remanent one of AlScN, AlBN, AlYN, AlGdN, GaScN and ZnMgO films: 7% off on 15 values (mark 10%); the changes are 37% off; 6 of 6 go the right way. This met our marks.", "The steepest slope of a uniform reversal's energy against its polarisation, in stress-free cells, against alloy films' coercive fields: 4.0 times as large on 9 values (mark 50%). This missed our marks. In clamped AlScN it's 6 times. Films switch by nuclei and moving walls.", "That slope's relative changes, against those of coercive fields: the changes are 39% off; 12 of 14 go the right way. This met our marks.", "Barriers have no measured values. Other dopants weren't checked, nor the effects of vacancies.", "VASP's r²SCAN+rVV10 differs by 1% on 6 barriers (of 228 meV per formula unit on average).", "In undoped crystals, on 24 barriers (of 409 meV per formula unit on average), the differences from the RPA are 3% for r²SCAN+rVV10, 4% for r²SCAN, 8% for PBEsol, 4% for LDA and 2% for HSE06.", "The free path is searched twice, the second time harder, and the lower sound one is kept. ", "Our DFT code warns that the Berry phases' mesh is coarse, but 2×2×4 k-points changed 7 polarisations by 0.2% at most.", "Another quasi-random arrangement of the dopants changed 12 uniform barriers by 4% on average, and 19 meV per formula unit at most."], "starting_state": {"r²SCAN+rVV10": {"a_A": 3.343, "c_A": 5.085, "c_over_a": 1.521, "mean_u": 0.3911, "least_and_most_buckling_of_a_column_A": [0.07, 0.71], "volume_per_cation_site_A3": 24.6, "by_element": {"Al": {"coordination": 3.9, "bond_A": 1.94, "bader_charge_e": 2.48}, "La": {"coordination": 4.2, "bond_A": 2.373, "bader_charge_e": 1.83}, "N": {"coordination": 3.5, "bond_A": 1.952, "bader_charge_e": -2.37}}, "mean_stress_in_the_plane_GPa": 9.4}, "gap_eV": {"r²SCAN+rVV10": 2.72, "HSE06": 3.51}}, "uniform_reversal": {"by the layered hexagonal structure": {"motion": "Each buckled layer flattens, and buckles the other way.", "barrier_meV_per_formula_unit": {"r²SCAN+rVV10": 300.8, "r²SCAN": 300.5, "PBEsol": 264.3, "LDA": 273.5, "HSE06": 294.8}, "polarisation_uC_per_cm2": {"r²SCAN+rVV10": 109.7, "r²SCAN": 109.7, "PBEsol": 107.6, "LDA": 109.2}, "steepest_slope_as_a_field_there_and_back_MV_per_cm": {"r²SCAN+rVV10": [26.2, 25.2], "r²SCAN": [26.6, 25.6], "PBEsol": [22.4, 21.7], "LDA": [23.2, 22.4]}, "reversed_state's_energy_meV_per_formula_unit": {"r²SCAN+rVV10": 8.7, "r²SCAN": 8.2, "PBEsol": 8.2, "LDA": 9.0}, "r²SCAN+rVV10": {"anions'_mean_travel_against_the_cations_A": 1.109, "effective_charge_of_an_anion_over_that_travel_e": -3.04, "images": {"charge_switched_uC_per_cm2": [0.0, 1.3, 6.4, 21.7, 47.2, 77.0, 108.4, 138.3, 169.2, 197.1, 213.1, 218.5, 219.5], "energy_meV_per_formula_unit": [0.0, 8.8, 26.4, 82.7, 179.8, 267.5, 301.0, 271.5, 186.2, 85.2, 28.9, 15.7, 8.7], "largest_force_left_eV_per_A": 0.08}}, "top": {"r²SCAN+rVV10": {"a_A": 3.343, "c_A": 4.774, "c_over_a": 1.428, "mean_u": 0.4988, "least_and_most_buckling_of_a_column_A": [-0.03, 0.02], "volume_per_cation_site_A3": 23.1, "by_element": {"Al": {"coordination": 3.7, "bond_A": 1.893, "bader_charge_e": 2.49}, "La": {"coordination": 4.4, "bond_A": 2.346, "bader_charge_e": 1.81}, "N": {"coordination": 3.2, "bond_A": 1.892, "bader_charge_e": -2.38}}, "mean_stress_in_the_plane_GPa": -7.8}, "gap_eV": {"r²SCAN+rVV10": 2.49, "HSE06": 3.25}}}}, "lowest_free_path_found": {"search": "PET-MAD relaxed 10 paths, towards 1 reversed state. The one that was kept, by its r²SCAN+rVV10 top, began as the route by the layered hexagonal structure, taken by single columns. It has 19 high summits in PET-MAD, of which r²SCAN+rVV10 refined 1.", "barrier_meV_per_formula_unit": {"r²SCAN+rVV10": 36.4, "r²SCAN": 32.7, "PBEsol": 37.5, "LDA": 40.0, "HSE06": 33.1}, "r²SCAN+rVV10": {"barrier_eV_per_cell": 1.75, "barrier_over_the_lowest_uniform_one": 0.12, "columns_at_the_top": {"under a fifth of the way": 4, "on their way": 1, "over four fifths of the way": 19}}, "top": {"r²SCAN+rVV10": {"a_A": 3.343, "c_A": 5.141, "c_over_a": 1.538, "mean_u": 0.5731, "least_and_most_buckling_of_a_column_A": [-0.75, 0.67], "volume_per_cation_site_A3": 24.87, "by_element": {"Al": {"coordination": 3.8, "bond_A": 1.929, "bader_charge_e": 2.48}, "La": {"coordination": 4.3, "bond_A": 2.388, "bader_charge_e": 1.85}, "N": {"coordination": 3.4, "bond_A": 1.937, "bader_charge_e": -2.37}}, "mean_stress_in_the_plane_GPa": 7.8}, "gap_eV": {"r²SCAN+rVV10": 2.41, "HSE06": 3.17}}}, "changes": {"from": "AlN with La on 16.7% of the cation sites, as a (0001) film at 0% biaxial strain", "the barrier to uniform reversal by the layered hexagonal structure, in meV per formula unit": {"r²SCAN+rVV10": -135.4, "r²SCAN": -128.1, "PBEsol": -146.1, "LDA": -150.9, "HSE06": -136.7, "methods_agree_on_the_sign": "yes"}, "the barrier on the lowest free path found, in meV per formula unit": {"r²SCAN+rVV10": -7.9, "r²SCAN": -7.8, "PBEsol": -7.2, "LDA": -6.6, "HSE06": -7.3, "methods_agree_on_the_sign": "yes"}, "the polarisation that reverses by the layered hexagonal structure, in μC/cm²": {"r²SCAN+rVV10": -12.6, "r²SCAN": -12.2, "PBEsol": -13.5, "LDA": -13.9, "methods_agree_on_the_sign": "yes"}}, "r²SCAN+rVV10_structure_at_the_top_by_the_layered_hexagonal_structure": {"cell_A": [[10.028, 0.0, 0.0], [0.0, 11.579, 0.0], [0.0, 0.0, 9.547]], "fractional_positions": {"Al": "0.9962 0.0145 0.9611; 0.1536 0.2406 0.9678; 0.9959 0.1632 0.2281; 0.1706 0.4085 0.1760; 0.9960 0.0054 0.4896; 0.1534 0.2527 0.4747; 0.9916 0.1687 0.7205; 0.1602 0.3971 0.7560; 0.0018 0.4983 0.9357; 0.0790 0.7971 0.9716; 0.0079 0.6789 0.2211; 0.1589 0.9381 0.1872; 0.9975 0.5027 0.5206; 0.1533 0.7582 0.4764; 0.9852 0.6740 0.7369; 0.1542 0.9328 0.7568; 0.3352 0.0030 0.9686; 0.5116 0.2390 0.9963; 0.3254 0.1767 0.1891; 0.5154 0.3970 0.2005; 0.5039 0.2475 0.4386; 0.3292 0.1614 0.7543; 0.3506 0.4748 0.9753; 0.5053 0.7495 0.9382; 0.4947 0.9366 0.2262; 0.4986 0.7563 0.5132; 0.5046 0.9242 0.7235; 0.8287 0.2543 0.9630; 0.6764 0.1565 0.2497; 0.6712 0.9961 0.4791; 0.8338 0.2517 0.4886; 0.6688 0.1541 0.6975; 0.8368 0.4175 0.7272; 0.6747 0.4996 0.9653; 0.8336 0.7399 0.9707; 0.8504 0.9176 0.2683; 0.6755 0.5016 0.4757; 0.8397 0.7454 0.4886; 0.6755 0.6727 0.7239; 0.8410 0.9145 0.6886", "La": "0.3227 0.0118 0.4762; 0.5170 0.3925 0.7165; 0.3104 0.6648 0.1997; 0.3181 0.4847 0.4492; 0.3012 0.6660 0.7452; 0.6919 0.9859 0.9762; 0.8683 0.4238 0.2288; 0.6512 0.6808 0.2262", "N": "0.9975 0.0088 0.2281; 0.1507 0.2461 0.1906; 0.0003 0.1655 0.4898; 0.1209 0.4011 0.4695; 0.9913 0.0081 0.7209; 0.1605 0.2362 0.7503; 0.9819 0.1700 0.9578; 0.1601 0.4089 0.9629; 0.0679 0.5334 0.2244; 0.1306 0.7840 0.1672; 0.0077 0.6629 0.5020; 0.1334 0.9091 0.4719; 0.0067 0.4981 0.7310; 0.1170 0.7807 0.7784; 0.9795 0.6528 0.9545; 0.1615 0.9523 0.9714; 0.3299 0.0139 0.2037; 0.5081 0.2310 0.2161; 0.3266 0.2159 0.4615; 0.5376 0.4037 0.4433; 0.3238 0.9991 0.7404; 0.4987 0.1993 0.7150; 0.3365 0.1715 0.9787; 0.5160 0.3974 0.9743; 0.3436 0.4497 0.1879; 0.4742 0.7885 0.2260; 0.3232 0.6992 0.4830; 0.5195 0.9134 0.4988; 0.3140 0.4693 0.7326; 0.5171 0.7593 0.7235; 0.3837 0.6334 0.9683; 0.4818 0.9092 0.9496; 0.6729 0.9928 0.2449; 0.8352 0.2310 0.2463; 0.6671 0.1615 0.4694; 0.8339 0.4238 0.4992; 0.6820 0.9954 0.7106; 0.8247 0.2514 0.7028; 0.6751 0.1778 0.9756; 0.8449 0.4122 0.9562; 0.6612 0.4873 0.1855; 0.8587 0.7584 0.2628; 0.6610 0.6617 0.4912; 0.8373 0.9199 0.4785; 0.6968 0.5171 0.7531; 0.8310 0.7554 0.6944; 0.6714 0.6792 0.9574; 0.8983 0.8830 0.9767"}}, "run_times": ["one route's r²SCAN+rVV10 relaxations and elastic bands in our DFT code, with starts and steps from PET-MAD (96 atoms): 1,041 s on 8 vCPUs (Intel Xeon).", "a search for paths with PET-MAD, and its r²SCAN+rVV10 saddles in our DFT code, 2 runs (96 atoms): 3,297 to 6,222 s each on 16 vCPUs (Intel Xeon).", "r²SCAN+rVV10 single points in our DFT code, with a search for lower electronic states and Bader charges (96 atoms): 583 s on 8 vCPUs (Intel Xeon).", "the phases, bands and saddle relaxed again in r²SCAN, in our DFT code, with steps from PET-MAD (96 atoms): 771 s on 8 vCPUs (Intel Xeon).", "r²SCAN single points in our DFT code, with a search for lower electronic states (96 atoms): 121 s on 8 vCPUs (Intel Xeon).", "the phases, bands and saddle relaxed again in PBEsol, in our DFT code, with steps from PET-MAD (96 atoms): 600 s on 8 vCPUs (Intel Xeon).", "PBEsol single points in our DFT code, with a search for lower electronic states (96 atoms): 68 s on 8 vCPUs (AMD EPYC 9755).", "the phases, bands and saddle relaxed again in LDA, in our DFT code, with steps from PET-MAD (96 atoms): 564 s on 8 vCPUs (Intel Xeon).", "LDA single points in our DFT code, with a search for lower electronic states (96 atoms): 71 s on 8 vCPUs (Intel Xeon).", "HSE06 single points in our DFT code, with a search for lower electronic states (96 atoms): 675 s on 16 vCPUs (Intel Xeon).", "r²SCAN+rVV10 single points in our DFT code, with a search for lower electronic states and Berry phases (96 atoms): 295 s on 8 vCPUs (Intel Xeon).", "r²SCAN single points in our DFT code, with a search for lower electronic states and Berry phases (96 atoms): 223 s on 8 vCPUs (Intel Xeon).", "PBEsol single points in our DFT code, with a search for lower electronic states and Berry phases (96 atoms): 146 s on 8 vCPUs (Intel Xeon).", "LDA single points in our DFT code, with a search for lower electronic states and Berry phases (96 atoms): 195 s on 8 vCPUs (Intel Xeon)."]}